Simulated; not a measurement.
{"formula": "Ac6OsO12", "space_group": "R-3", "property": "magnetic ground state among collinear orders", "method": {"name": "r²SCAN", "program": "dft", "known_error": "On insulators without a U in our tests, it told rightly whether a magnet has a net moment or is an antiferromagnet in 124 of 135, missed measured ordered moments by 0.4 μB on average, and gave an order to 9 of 22 that really have none."}, "notes": ["The moments are spins alone, and a site's is that within a sphere whose radius is about 0.4 of its atom's shortest bond. That holds only a third to three quarters of a 4d or 5d ion's spin.", "A label such as O1 counts that element's sites, in the structure's order.", "The values with spin–orbit coupling rest on a further run, with no atom moved and the spins started along c. All the others leave it out.", "The magnetic orders were compared without spin–orbit coupling, which is strong on Os, and can change which is lowest."], "caution": "Some of these results are doubtful; see the notes after them.", "values": {"magnetic_order": "ferromagnetic", "kind_of_order_is_decided_in_this_method": false, "net_moment_μB_per_formula_unit": 2.0, "magnetisation_T": 0.07, "site_moments_μB": {"Os": 0.91, "O1": [0.1, 0.06]}, "with_spin_orbit": {"sizes_of_spin_moments_μB": {"Os": 0.86}, "net_spin_moment_μB_per_formula_unit": 1.9}, "without_it_on_the_same_k_points": {"sizes_of_spin_moments_μB": {"Os": 0.91}, "net_spin_moment_μB_per_formula_unit": 2.0}, "list_of_orders_from_another_structure_or_filling": [{"order": "spins opposed in none of the Os–Os pairs at 7.01 Å and all at 7.06 Å", "energy_meV_per_magnetic_atom": -0.3}, {"order": "parallel spins", "energy_meV_per_magnetic_atom": 0}, {"order": "spins opposed in half of the Os–Os pairs at 7.01 Å and none at 7.06 Å", "energy_meV_per_magnetic_atom": 1.0}, {"order": "spins opposed in all of the Os–Os pairs at 7.01 Å and all at 7.06 Å", "energy_meV_per_magnetic_atom": 1.3}]}, "structure": {"cell": {"a": 10.643, "c": 10.233}, "sites": [["Ac", "18f", 0.0496, 0.2554, 0.6513], ["Os", "3a", 0, 0, 0], ["O", "18f", 0.04, 0.1709, 0.8966], ["O", "18f", 0.0404, 0.229, 0.4064]], "relaxed_in": "r²SCAN", "starting_structure": "a calculated one from the Alexandria database"}, "ground_state": {"method": "r²SCAN", "program": "dft", "energy_above_hull_meV_per_atom": 12}, "notes_on_the_results": {"notes": ["By their coarse meshes of k-points, the list's energies can be several meV off.", "The runs in the list of orders had another structure, spin state or filling of the orbitals than the ground state, so their energies don't measure the coupling of its spins.", "The magnetic order is undecided, since the lowest states are too close to rank with confidence. One of them has opposed spins and no net moment, and the values are for another. The spins lie 7.0 Å or more apart and hardly couple, so they would be paramagnetic at all but the lowest temperatures.", "No state is clearly lower than this one, of those found from 12 collinear starts. The list's distances and energies, per Os, are from rougher runs with fewer k-points, on one structure close to the final one. With the two compared states relaxed and with the full k-points, the best other state lies 0.3 meV per Os lower. That is so slight that parallel spins are shown by convention. In the rougher runs, an opposed order at +1.3 meV per Os has a gap in r²SCAN that is 0.09 eV wider than parallel spins'.", "Parallel spins gain 84 meV per Os on leaving the crystal's symmetry, under which the electrons share a degenerate level's orbitals equally. That comes from filling some of those orbitals rather than others, together with the distortion, and mostly from the filling if the atoms hardly move.", "A distortion to a lower symmetry strains the crystal by up to 0.4% and shifts atoms by up to 0.06 Å, which is averaged out in the structure that is given. Before that averaging, Os has 6 O (4 at 1.93 and 2 at 2.01 Å).", "Without a U, the gap in r²SCAN of a compound with moments on an open d shell can be several times too narrow."]}}